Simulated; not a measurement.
{"material": "Cu₂Sb on 6H-SiC(0001)", "family": "contacts to silicon carbide", "design": {"semiconductor": "6H-SiC", "face": "(0001)", "contact": "Cu2Sb"}, "name": "Cu₂Sb on 6H-SiC(0001)", "semiconductor": "6H-SiC", "semiconductor_face": "(0001)", "contact": "Cu2Sb", "contact_structure": "relaxed from COD 9008317", "contact_space_group": "P4/nmm", "spin": "none, so any magnetic order is left out", "terminating_element": null, "segregated_element": null, "method": "Periodic cells of alternating semiconductor and contact, each with two interfaces and its own orientation of the contact, which takes the strain. The learned potential PET-MAD chose each cell's endings and arrangement. Our DFT code then relaxed all but the semiconductor's middle in r²SCAN (PAW, 480 eV). A barrier joins r²SCAN's Fermi level to the bulk's HSE06 band edges through the electrostatic potential in that middle, with spin–orbit coupling in the valence edge. It is the named face's, and the interface energy is the mean of that face's and the opposite one's. The interface energy is against the bulk semiconductor and the strained contact, whose strain energy is the learned potential's, at the chemical potentials given, which are in the middle of any range that is left free, and against the pure element for any added atoms. That with no reservoir has each cell at the potentials that favour it least, of those that the two crystals allow. A relaxation has settled once its forces are under 0.12 eV/Å and the next step promises under 0.03 eV, or once they are under 0.35 eV/Å and two steps have gained under 0.03 eV.", "check_against_measurements": {"summary": "This method failed its comparison with measurements on such contacts. Against 8 published barriers of cleanly laid or reacted contacts on bare 6H-SiC, it was 0.39 eV off (root mean square), and 0.18 eV too high on average. Seven more, on oxygen-covered 3C-SiC, were 0.71 eV too low. Over all 15, the difference between two contacts was 0.51 eV off, which is worse than the 0.41 eV of predicting none, and had the right sign in only 12 of 23 pairs that differ by 0.2 eV or more. Most compounds, and interface energies, are unchecked. The calculated gaps are 0.11 to 0.14 eV under the measured ones in Hara's thesis (Kyoto University). So these values are this method's, and aren't known to be a real contact's.", "properties": {}}, "notes": ["on this polar face the barrier is rough, as the potential's slope in the semiconductor's middle is followed in a straight line to the face", "every interface is clean and at 0 K; the search lets the outer 3 to 4 Å of each crystal mix, which for a reactive metal can take up most or all of the contact, as that may be only 11 Å thick", "the search is short and can miss the lowest arrangement, and the barriers have no image lowering or band bending", "the k-mesh is shifted to leave out the zone's centre, so states at a band's very edge aren't sampled; a negative barrier means that the Fermi level lies in the band, and its size is rough", "VASP supplied the band edges' small steps from the k-mesh to the true extrema, and the spin–orbit shift", "the search could add or remove outer atoms, so the element that meets the contact needn't be the one that usually ends this face"], "electron_barrier_eV": 1.1, "hole_barrier_eV": 1.81, "hse06_band_gap_eV": 2.91, "interface_energy_J_per_m2": 1.69, "interface_energy_with_no_reservoir_J_per_m2": 1.94, "values_are": "means over the cells", "cells_without_a_result": 0, "barrier_standard_error_eV": 0.16, "barrier_standard_error_is": "from the 0.27 eV by which such a contact's cells usually scatter", "chemical_potentials_against_the_elements_eV": {"Si": -0.36, "C": -0.36, "Cu": 0.03, "Sb": 0.03}, "cells": [{"contact_face": "(101)", "contact_strains_percent": [1.7, -2.8], "area_angstrom2": 57.4, "formula": "C56Cu34Sb16Si63", "electron_barrier_eV": 1.11, "hole_barrier_eV": 1.8, "interface_energy_J_per_m2": 1.79, "rough_electron_barrier_at_the_opposite_face_eV": 0.97, "k_mesh": [4, 4, 1], "largest_force_eV_per_angstrom": 0.095, "relaxation_settled": true, "thickest_mixed_layer_angstrom": 0.0, "contact_atoms": 50, "contact_atoms_over_3.6_angstrom_from_the_semiconductors": 33, "structure_from_the_learned_potential": {"lattice_angstrom": [[-1.538, 7.993, 0.0], [-6.153, -5.329, 0.0], [-0.331, 3.331, 36.437]], "species": ["Sb", "Sb", "Sb", "Sb", "Cu", "Cu", "Cu", "Cu", "Cu", "Cu", "Cu", "Cu", "Si", "Si", "Si", "Si", "Si", "Si", "Si", "C", "C", "C", "C", "C", "C", "C", "Si", "Si", "Si", "Si", "Si", "Si", "Si", "C", "C", "C", "C", "C", "C", "C", "Si", "Si", "Si", "Si", "Si", "Si", "Si", "C", "C", "C", "C", "C", "C", "C", "Si", "Si", "Si", "Si", "Si", "Si", "Si", "C", "C", "C", "C", "C", "C", "C", "Si", "Si", "Si", "Si", "Si", "Si", "Si", "C", "C", "C", "C", "C", "C", "C", "Si", "Si", "Si", "Si", "Si", "Si", "Si", "C", "C", "C", "C", "C", "C", "C", "Si", "Si", "Si", "Si", "Si", "Si", "Si", "C", "C", "C", "C", "C", "C", "C", "Si", "Si", "Si", "Si", "Si", "Si", "Si", "C", "C", "C", "C", "C", "C", "C", "Si", "Si", "Si", "Si", "Si", "Si", "Si", "Cu", "Cu", "Cu", "Sb", "Sb", "Sb", "Sb", "Cu", "Cu", "Cu", "Cu", "Cu", "Cu", "Cu", "Sb", "Sb", "Sb", "Sb", "Cu", "Cu", "Cu", "Cu", "Cu", "Cu", "Cu", "Cu", "Sb", "Sb", "Sb", "Sb", "Cu", "Cu", "Cu", "Cu", "Cu", "Cu", "Cu", "Cu"], "cartesian_positions_angstrom": [[-1.935, 3.043, -13.592], [-1.151, -0.841, -13.422], [-5.149, 4.587, -13.18], [-4.505, 0.348, -12.964], [-6.187, -3.793, -12.444], [-7.23, -0.044, -12.43], [-5.593, -1.586, -11.313], [-2.308, 0.386, -11.32], [-3.255, 4.659, -11.238], [-5.224, 2.958, -11.073], [-1.513, 7.51, -11.01], [-1.66, 2.77, -10.973], [-5.794, -3.594, -9.915], [-1.332, 4.805, -9.82], [-3.453, 1.72, -9.796], [-1.789, -1.241, -9.724], [-4.306, -0.714, -9.681], [-4.91, 4.796, -9.647], [-5.974, 1.357, -9.641], [-6.135, -3.565, -7.965], [-3.114, 1.785, -7.905], [-1.52, 4.472, -7.906], [-1.563, -0.915, -7.862], [-4.627, 4.456, -7.822], [-6.136, 1.753, -7.82], [-4.604, -0.882, -7.809], [-1.537, 2.666, -7.353], [-1.543, 7.982, -7.294], [-4.624, 2.675, -7.218], [-3.073, 0.013, -7.209], [-3.07, 5.316, -7.216], [-4.633, -2.661, -7.208], [-6.148, -0.012, -7.183], [-4.626, -2.666, -5.331], [-6.154, -0.005, -5.316], [-3.073, 0.006, -5.331], [-4.615, 2.667, -5.335], [-0.005, 0.003, -5.379], [-1.537, 2.663, -5.409], [-3.072, 5.324, -5.335], [-6.164, -3.554, -4.728], [-1.538, 4.428, -4.717], [-4.613, -0.888, -4.704], [-6.159, 1.781, -4.717], [-1.532, -0.887, -4.717], [-3.07, 1.784, -4.722], [-4.617, 4.441, -4.709], [-6.153, -3.553, -2.831], [-1.538, 4.441, -2.831], [-4.615, -0.888, -2.831], [-6.153, 1.776, -2.831], [-1.538, -0.888, -2.831], [-3.077, 1.776, -2.831], [-4.615, 4.441, -2.831], [-1.538, 0.888, -2.204], [-3.077, 3.553, -2.204], [-6.153, -1.776, -2.204], [-1.538, 6.217, -2.204], [-3.077, -1.776, -2.204], [-4.615, 0.888, -2.204], [-6.153, 3.553, -2.204], [-1.538, 0.888, -0.317], [-3.077, 3.553, -0.317], [-6.153, -1.776, -0.317], [-1.538, 6.217, -0.317], [-3.077, -1.776, -0.317], [-4.615, 0.888, -0.317], [-6.153, 3.553, -0.317], [-4.615, -2.664, 0.314], [-6.153, 0.0, 0.314], [-3.077, 0.0, 0.314], [-4.615, 2.664, 0.314], [0.0, 0.0, 0.314], [-1.538, 2.664, 0.314], [-3.077, 5.329, 0.314], [-4.615, -2.664, 2.206], [-6.153, 0.0, 2.206], [-3.077, 0.0, 2.206], [-4.615, 2.664, 2.206], [0.0, 0.0, 2.206], [-1.538, 2.664, 2.206], [-3.077, 5.329, 2.206], [-1.538, 0.888, 2.831], [-3.077, 3.553, 2.831], [-6.153, -1.776, 2.831], [-1.538, 6.217, 2.831], [-3.077, -1.776, 2.831], [-4.615, 0.888, 2.831], [-6.153, 3.553, 2.831], [-1.538, 0.887, 4.725], [-3.076, 3.552, 4.722], [-6.153, -1.776, 4.723], [-1.54, 6.22, 4.723], [-3.075, -1.776, 4.726], [-4.617, 0.889, 4.722], [-6.151, 3.553, 4.722], [-6.151, -3.554, 5.342], [-1.539, 4.444, 5.34], [-4.614, -0.886, 5.345], [-6.156, 1.778, 5.347], [-1.538, -0.888, 5.352], [-3.079, 1.774, 5.342], [-4.613, 4.44, 5.345], [-1.54, 4.449, 7.231], [-6.149, -3.551, 7.235], [-3.078, 1.774, 7.237], [-4.612, -0.883, 7.242], [-4.613, 4.439, 7.244], [-6.158, 1.779, 7.245], [-1.538, -0.891, 7.261], [-1.536, 2.673, 7.835], [-4.618, 2.661, 7.859], [-4.612, -2.659, 7.857], [-6.156, 0.001, 7.86], [-3.076, 0.002, 7.869], [-7.691, 2.672, 7.875], [-3.078, 5.319, 7.876], [-1.539, 2.683, 9.71], [-6.157, -0.001, 9.755], [-4.608, -2.644, 9.757], [-4.619, 2.647, 9.77], [-6.158, -5.31, 9.797], [-3.092, 5.305, 9.806], [-3.069, 0.006, 9.81], [-3.047, 1.803, 10.341], [-1.533, -0.904, 10.385], [-6.166, -3.509, 10.397], [-4.658, 4.416, 10.407], [-4.625, -0.87, 10.408], [-6.162, 1.765, 10.429], [-1.523, 4.43, 10.428], [-6.079, -2.862, 12.606], [-6.406, 1.557, 12.699], [-1.336, 4.527, 12.809], [-2.902, 6.558, 12.982], [-2.444, 2.15, 12.936], [-5.357, 3.896, 12.976], [-4.839, -0.512, 13.06], [-0.144, 0.527, 14.159], [-3.283, 4.187, 14.56], [-2.739, 0.119, 14.622], [-5.372, -2.485, 14.864], [-6.297, 1.349, 15.078], [-1.593, 2.328, 15.546], [-2.496, 6.389, 15.721], [-3.394, -2.13, 16.453], [-4.113, 1.904, 16.288], [-5.92, -4.667, 16.718], [-6.722, -0.754, 16.572], [-2.307, 0.194, 17.199], [-3.053, 4.139, 17.189], [-5.36, 3.708, 18.188], [-4.647, -0.29, 18.104], [-1.339, 2.435, 18.156], [-2.229, 6.374, 18.232], [-3.7, 1.94, 18.933], [-3.042, -2.041, 19.109], [-5.505, -2.59, 19.907], [-6.214, 1.404, 19.649], [-1.894, 0.248, 19.889], [-2.72, 4.223, 19.942], [-4.383, -0.281, 20.619], [-5.205, 3.637, 20.738], [-6.034, -4.699, 21.521], [-6.728, -0.751, 21.492], [-3.52, 1.96, 21.492], [-2.962, -2.124, 21.661], [-5.887, 1.531, 22.368], [-5.073, -2.45, 23.046]]}, "structure_relaxed_in_r2scan": {"lattice_angstrom": [[-1.538, 7.993, 0.0], [-6.153, -5.329, 0.0], [-0.376, 3.377, 36.465]], "species": ["Sb", "Sb", "Sb", "Sb", "Cu", "Cu", "Cu", "Cu", "Cu", "Cu", "Cu", "Cu", "Si", "Si", "Si", "Si", "Si", "Si", "Si", "C", "C", "C", "C", "C", "C", "C", "Si", "Si", "Si", "Si", "Si", "Si", "Si", "C", "C", "C", "C", "C", "C", "C", "Si", "Si", "Si", "Si", "Si", "Si", "Si", "C", "C", "C", "C", "C", "C", "C", "Si", "Si", "Si", "Si", "Si", "Si", "Si", "C", "C", "C", "C", "C", "C", "C", "Si", "Si", "Si", "Si", "Si", "Si", "Si", "C", "C", "C", "C", "C", "C", "C", "Si", "Si", "Si", "Si", "Si", "Si", "Si", "C", "C", "C", "C", "C", "C", "C", "Si", "Si", "Si", "Si", "Si", "Si", "Si", "C", "C", "C", "C", "C", "C", "C", "Si", "Si", "Si", "Si", "Si", "Si", "Si", "C", "C", "C", "C", "C", "C", "C", "Si", "Si", "Si", "Si", "Si", "Si", "Si", "Cu", "Cu", "Cu", "Sb", "Sb", "Sb", "Sb", "Cu", "Cu", "Cu", "Cu", "Cu", "Cu", "Cu", "Sb", "Sb", "Sb", "Sb", "Cu", "Cu", "Cu", "Cu", "Cu", "Cu", "Cu", "Cu", "Sb", "Sb", "Sb", "Sb", "Cu", "Cu", "Cu", "Cu", "Cu", "Cu", "Cu", "Cu"], "cartesian_positions_angstrom": [[-1.909, 2.984, -13.607], [-1.096, -0.884, -13.452], [-5.09, 4.533, -13.189], [-4.489, 0.294, -12.998], [-6.146, -3.819, -12.467], [-7.198, -0.08, -12.481], [-5.586, -1.618, -11.353], [-2.326, 0.41, -11.396], [-3.191, 4.741, -11.205], [-5.28, 3.022, -11.0], [-1.554, 7.515, -10.99], [-1.652, 2.755, -10.986], [-5.811, -3.592, -9.913], [-1.256, 4.756, -9.813], [-3.467, 1.692, -9.81], [-1.84, -1.184, -9.728], [-4.363, -0.722, -9.676], [-4.87, 4.828, -9.629], [-6.02, 1.374, -9.631], [-6.126, -3.563, -7.972], [-3.122, 1.782, -7.916], [-1.513, 4.476, -7.906], [-1.569, -0.907, -7.863], [-4.623, 4.466, -7.809], [-6.142, 1.757, -7.809], [-4.611, -0.878, -7.796], [-1.539, 2.667, -7.365], [-1.547, 7.985, -7.297], [-4.625, 2.68, -7.225], [-3.082, 0.011, -7.205], [-3.066, 5.327, -7.217], [-4.63, -2.656, -7.203], [-6.147, -0.006, -7.176], [-4.627, -2.663, -5.323], [-6.157, -0.003, -5.307], [-3.074, 0.008, -5.324], [-4.616, 2.67, -5.336], [-0.006, 0.004, -5.375], [-1.539, 2.662, -5.409], [-3.071, 5.326, -5.331], [-6.167, -3.554, -4.731], [-1.54, 4.428, -4.721], [-4.616, -0.886, -4.706], [-6.16, 1.784, -4.721], [-1.532, -0.885, -4.72], [-3.071, 1.785, -4.726], [-4.617, 4.442, -4.714], [-6.153, -3.553, -2.831], [-1.538, 4.441, -2.831], [-4.615, -0.888, -2.831], [-6.153, 1.776, -2.831], [-1.538, -0.888, -2.831], [-3.077, 1.776, -2.831], [-4.615, 4.441, -2.831], [-1.538, 0.888, -2.204], [-3.077, 3.553, -2.204], [-6.153, -1.776, -2.204], [-1.538, 6.217, -2.204], [-3.077, -1.776, -2.204], [-4.615, 0.888, -2.204], [-6.153, 3.553, -2.204], [-1.538, 0.888, -0.317], [-3.077, 3.553, -0.317], [-6.153, -1.776, -0.317], [-1.538, 6.217, -0.317], [-3.077, -1.776, -0.317], [-4.615, 0.888, -0.317], [-6.153, 3.553, -0.317], [-4.615, -2.664, 0.314], [-6.153, 0.0, 0.314], [-3.077, 0.0, 0.314], [-4.615, 2.664, 0.314], [0.0, 0.0, 0.314], [-1.538, 2.664, 0.314], [-3.077, 5.329, 0.314], [-4.615, -2.664, 2.206], [-6.153, 0.0, 2.206], [-3.077, 0.0, 2.206], [-4.615, 2.664, 2.206], [0.0, 0.0, 2.206], [-1.538, 2.664, 2.206], [-3.077, 5.329, 2.206], [-1.538, 0.888, 2.831], [-3.077, 3.553, 2.831], [-6.153, -1.776, 2.831], [-1.538, 6.217, 2.831], [-3.077, -1.776, 2.831], [-4.615, 0.888, 2.831], [-6.153, 3.553, 2.831], [-1.535, 0.888, 4.719], [-3.074, 3.551, 4.716], [-6.151, -1.776, 4.718], [-1.538, 6.22, 4.717], [-3.073, -1.776, 4.719], [-4.615, 0.889, 4.716], [-6.149, 3.552, 4.716], [-6.147, -3.554, 5.345], [-1.537, 4.444, 5.343], [-4.611, -0.886, 5.345], [-6.153, 1.778, 5.349], [-1.536, -0.888, 5.353], [-3.076, 1.773, 5.343], [-4.611, 4.44, 5.347], [-1.535, 4.446, 7.223], [-6.144, -3.554, 7.229], [-3.073, 1.772, 7.228], [-4.607, -0.883, 7.229], [-4.61, 4.439, 7.235], [-6.154, 1.778, 7.238], [-1.533, -0.89, 7.25], [-1.53, 2.669, 7.845], [-4.612, 2.659, 7.864], [-4.609, -2.657, 7.862], [-6.149, -0.001, 7.866], [-3.072, -0.0, 7.872], [-7.686, 2.67, 7.888], [-3.072, 5.319, 7.877], [-1.53, 2.676, 9.71], [-6.149, -0.003, 9.748], [-4.608, -2.648, 9.751], [-4.614, 2.651, 9.762], [-6.152, -5.318, 9.799], [-3.081, 5.312, 9.79], [-3.07, 0.005, 9.803], [-3.046, 1.804, 10.331], [-1.531, -0.905, 10.38], [-6.16, -3.519, 10.422], [-4.647, 4.422, 10.392], [-4.626, -0.876, 10.406], [-6.15, 1.764, 10.447], [-1.519, 4.427, 10.424], [-6.112, -2.922, 12.639], [-6.418, 1.57, 12.718], [-1.335, 4.518, 12.744], [-2.904, 6.524, 12.985], [-2.5, 2.171, 12.924], [-5.352, 3.888, 12.943], [-4.875, -0.545, 13.072], [-0.187, 0.475, 14.193], [-3.268, 4.23, 14.555], [-2.76, 0.141, 14.587], [-5.355, -2.524, 14.862], [-6.307, 1.345, 15.114], [-1.579, 2.334, 15.503], [-2.537, 6.432, 15.73], [-3.434, -2.104, 16.496], [-4.109, 1.924, 16.295], [-5.894, -4.679, 16.731], [-6.711, -0.756, 16.576], [-2.289, 0.223, 17.173], [-3.043, 4.153, 17.164], [-5.335, 3.74, 18.179], [-4.617, -0.247, 18.109], [-1.344, 2.446, 18.123], [-2.258, 6.384, 18.232], [-3.708, 1.991, 18.952], [-3.074, -2.024, 19.142], [-5.544, -2.613, 19.941], [-6.219, 1.377, 19.632], [-1.917, 0.27, 19.862], [-2.723, 4.268, 19.949], [-4.394, -0.304, 20.634], [-5.201, 3.579, 20.708], [-6.04, -4.737, 21.489], [-6.729, -0.761, 21.504], [-3.519, 1.928, 21.502], [-3.01, -2.184, 21.687], [-5.895, 1.521, 22.379], [-5.081, -2.417, 23.188]]}}, {"contact_face": "(110)", "contact_strains_percent": [1.8, -5.9], "area_angstrom2": 32.8, "formula": "C36Cu18Sb10Si36", "electron_barrier_eV": 1.09, "hole_barrier_eV": 1.82, "interface_energy_J_per_m2": 1.7, "rough_electron_barrier_at_the_opposite_face_eV": 2.4, "k_mesh": [6, 4, 1], "largest_force_eV_per_angstrom": 0.112, "relaxation_settled": true, "thickest_mixed_layer_angstrom": 0.0, "contact_atoms": 28, "contact_atoms_over_3.6_angstrom_from_the_semiconductors": 20, "structure_from_the_learned_potential": {"lattice_angstrom": [[0.0, 5.329, 0.0], [-6.153, 0.0, 0.0], [0.064, 0.823, 37.346]], "species": ["Cu", "Cu", "Sb", "Sb", "Cu", "Cu", "Sb", "Sb", "Cu", "Cu", "C", "C", "C", "C", "Si", "Si", "Si", "Si", "C", "C", "C", "C", "Si", "Si", "Si", "Si", "C", "C", "C", "C", "Si", "Si", "Si", "Si", "C", "C", "C", "C", "Si", "Si", "Si", "Si", "C", "C", "C", "C", "Si", "Si", "Si", "Si", "C", "C", "C", "C", "Si", "Si", "Si", "Si", "C", "C", "C", "C", "Si", "Si", "Si", "Si", "C", "C", "C", "C", "Si", "Si", "Si", "Si", "C", "C", "C", "C", "Si", "Si", "Si", "Si", "Sb", "Sb", "Cu", "Cu", "Cu", "Cu", "Sb", "Sb", "Cu", "Cu", "Cu", "Cu", "Sb", "Sb", "Cu", "Cu", "Cu", "Cu"], "cartesian_positions_angstrom": [[-4.085, 0.888, -15.814], [-0.685, 3.551, -15.792], [-4.188, 3.552, -15.634], [-0.577, 0.888, -15.604], [-2.398, 4.887, -14.28], [-2.398, 2.215, -14.272], [-4.472, 0.886, -12.568], [-0.185, 3.554, -12.56], [-1.632, 0.876, -12.338], [-2.988, 3.559, -12.312], [-1.527, 0.884, -10.375], [-3.089, 3.55, -10.36], [-4.597, 0.887, -10.351], [-0.021, 3.551, -10.349], [-0.015, 1.758, -9.789], [-3.044, 1.789, -9.785], [-4.605, 4.422, -9.788], [-1.572, 4.455, -9.781], [-6.149, 1.776, -7.873], [-4.624, 4.442, -7.872], [-3.077, 1.774, -7.863], [-1.541, 4.44, -7.861], [-4.613, 2.664, -7.249], [-1.539, 2.663, -7.248], [-3.08, -0.001, -7.247], [-0.005, -0.0, -7.247], [-3.08, 5.328, -5.34], [-4.616, 2.665, -5.342], [-0.001, 0.0, -5.341], [-1.538, 2.663, -5.341], [-4.617, 4.44, -4.727], [-0.0, 1.776, -4.727], [-1.54, 4.44, -4.728], [-3.077, 1.776, -4.728], [-4.615, 4.441, -2.831], [0.0, 1.776, -2.831], [-1.538, 4.441, -2.831], [-3.077, 1.776, -2.831], [0.0, 3.553, -2.204], [-1.538, 0.888, -2.204], [-3.077, 3.553, -2.204], [-4.615, 0.888, -2.204], [0.0, 3.553, -0.317], [-1.538, 0.888, -0.317], [-3.077, 3.553, -0.317], [-4.615, 0.888, -0.317], [-3.077, 5.329, 0.314], [-4.615, 2.664, 0.314], [0.0, 0.0, 0.314], [-1.538, 2.664, 0.314], [-3.077, 5.329, 2.206], [-4.615, 2.664, 2.206], [0.0, 0.0, 2.206], [-1.538, 2.664, 2.206], [0.0, 3.553, 2.831], [-1.538, 0.888, 2.831], [-3.077, 3.553, 2.831], [-4.615, 0.888, 2.831], [0.001, 3.555, 4.722], [-1.54, 0.89, 4.724], [-3.074, 3.553, 4.724], [-4.617, 0.889, 4.722], [-4.613, 4.441, 5.345], [-0.002, 1.778, 5.345], [-1.536, 4.442, 5.348], [-3.08, 1.777, 5.349], [-4.609, 4.442, 7.237], [-0.006, 1.777, 7.237], [-3.086, 1.778, 7.247], [-1.528, 4.442, 7.246], [-3.072, 5.325, 7.862], [-1.542, 2.661, 7.862], [-6.136, 5.335, 7.87], [-4.632, 2.671, 7.87], [-6.114, 0.007, 9.769], [-4.657, 2.672, 9.77], [-1.562, 2.657, 9.77], [-3.055, 5.322, 9.769], [-3.112, 1.776, 10.351], [-1.505, 4.439, 10.351], [-0.036, 1.769, 10.461], [-4.581, 4.435, 10.462], [-3.887, 1.699, 12.831], [-0.726, 4.363, 12.832], [-0.445, 1.705, 12.873], [-4.171, 4.371, 12.874], [-2.308, 0.382, 14.409], [-2.309, 3.046, 14.409], [-4.186, 4.377, 15.787], [-0.437, 1.711, 15.795], [-3.957, 1.713, 15.899], [-0.665, 4.375, 15.907], [-2.315, 0.377, 17.264], [-2.315, 3.045, 17.266], [-4.154, 1.712, 18.731], [-0.472, 4.374, 18.738], [-3.949, 4.375, 18.77], [-0.674, 1.708, 18.758], [-2.309, 3.039, 20.206], [-2.31, 0.381, 20.208]]}, "structure_relaxed_in_r2scan": {"lattice_angstrom": [[0.0, 5.329, 0.0], [-6.153, 0.0, 0.0], [0.071, 0.83, 37.25]], "species": ["Cu", "Cu", "Sb", "Sb", "Cu", "Cu", "Sb", "Sb", "Cu", "Cu", "C", "C", "C", "C", "Si", "Si", "Si", "Si", "C", "C", "C", "C", "Si", "Si", "Si", "Si", "C", "C", "C", "C", "Si", "Si", "Si", "Si", "C", "C", "C", "C", "Si", "Si", "Si", "Si", "C", "C", "C", "C", "Si", "Si", "Si", "Si", "C", "C", "C", "C", "Si", "Si", "Si", "Si", "C", "C", "C", "C", "Si", "Si", "Si", "Si", "C", "C", "C", "C", "Si", "Si", "Si", "Si", "C", "C", "C", "C", "Si", "Si", "Si", "Si", "Sb", "Sb", "Cu", "Cu", "Cu", "Cu", "Sb", "Sb", "Cu", "Cu", "Cu", "Cu", "Sb", "Sb", "Cu", "Cu", "Cu", "Cu"], "cartesian_positions_angstrom": [[-4.068, 0.88, -15.763], [-0.708, 3.544, -15.73], [-4.209, 3.544, -15.549], [-0.555, 0.881, -15.529], [-2.395, 4.885, -14.243], [-2.4, 2.202, -14.24], [-4.46, 0.89, -12.549], [-0.204, 3.555, -12.539], [-1.546, 0.876, -12.339], [-3.055, 3.545, -12.312], [-1.526, 0.887, -10.36], [-3.093, 3.552, -10.346], [-4.592, 0.888, -10.36], [-0.03, 3.554, -10.356], [-0.01, 1.764, -9.785], [-3.048, 1.789, -9.776], [-4.611, 4.427, -9.784], [-1.572, 4.456, -9.771], [-6.146, 1.774, -7.88], [-4.627, 4.439, -7.879], [-3.074, 1.77, -7.868], [-1.542, 4.438, -7.864], [-4.612, 2.663, -7.249], [-1.537, 2.663, -7.249], [-3.082, -0.003, -7.248], [-0.006, -0.0, -7.246], [-3.08, 5.329, -5.348], [-4.615, 2.67, -5.348], [-0.002, 0.005, -5.346], [-1.536, 2.663, -5.348], [-4.618, 4.444, -4.724], [0.002, 1.779, -4.724], [-1.54, 4.44, -4.727], [-3.078, 1.776, -4.727], [-4.615, 4.441, -2.831], [0.0, 1.776, -2.831], [-1.538, 4.441, -2.831], [-3.077, 1.776, -2.831], [0.0, 3.553, -2.204], [-1.538, 0.888, -2.204], [-3.077, 3.553, -2.204], [-4.615, 0.888, -2.204], [0.0, 3.553, -0.317], [-1.538, 0.888, -0.317], [-3.077, 3.553, -0.317], [-4.615, 0.888, -0.317], [-3.077, 5.329, 0.314], [-4.615, 2.664, 0.314], [0.0, 0.0, 0.314], [-1.538, 2.664, 0.314], [-3.077, 5.329, 2.206], [-4.615, 2.664, 2.206], [0.0, 0.0, 2.206], [-1.538, 2.664, 2.206], [0.0, 3.553, 2.831], [-1.538, 0.888, 2.831], [-3.077, 3.553, 2.831], [-4.615, 0.888, 2.831], [0.002, 3.553, 4.726], [-1.54, 0.888, 4.729], [-3.073, 3.553, 4.729], [-4.615, 0.889, 4.726], [-4.612, 4.442, 5.346], [-0.001, 1.778, 5.345], [-1.533, 4.443, 5.351], [-3.08, 1.778, 5.351], [-4.608, 4.444, 7.241], [-0.005, 1.779, 7.24], [-3.086, 1.78, 7.254], [-1.526, 4.444, 7.254], [-3.071, 5.327, 7.866], [-1.54, 2.662, 7.866], [-6.13, 5.34, 7.878], [-4.636, 2.675, 7.878], [-6.11, 0.004, 9.785], [-4.654, 2.669, 9.786], [-1.558, 2.661, 9.776], [-3.053, 5.325, 9.776], [-3.106, 1.774, 10.342], [-1.506, 4.44, 10.343], [-0.042, 1.767, 10.473], [-4.57, 4.433, 10.473], [-3.855, 1.71, 12.817], [-0.768, 4.377, 12.819], [-0.393, 1.718, 12.89], [-4.228, 4.381, 12.89], [-2.324, 0.374, 14.409], [-2.3, 3.038, 14.409], [-4.208, 4.366, 15.748], [-0.423, 1.701, 15.755], [-3.932, 1.707, 15.918], [-0.698, 4.37, 15.928], [-2.324, 0.37, 17.253], [-2.318, 3.04, 17.253], [-4.153, 1.706, 18.732], [-0.476, 4.371, 18.739], [-3.944, 4.37, 18.745], [-0.685, 1.705, 18.716], [-2.303, 3.037, 20.19], [-2.306, 0.381, 20.19]]}}, {"contact_face": "(001)", "contact_strains_percent": [-2.2, -5.9], "area_angstrom2": 73.8, "formula": "C81Cu50Sb25Si90", "electron_barrier_eV": 1.11, "hole_barrier_eV": 1.8, "interface_energy_J_per_m2": 1.57, "rough_electron_barrier_at_the_opposite_face_eV": 1.06, "k_mesh": [6, 2, 1], "largest_force_eV_per_angstrom": 0.097, "relaxation_settled": true, "thickest_mixed_layer_angstrom": 0.0, "contact_atoms": 75, "contact_atoms_over_3.6_angstrom_from_the_semiconductors": 50, "structure_from_the_learned_potential": {"lattice_angstrom": [[0.0, 5.329, 0.0], [-13.845, -2.664, 0.0], [2.241, -1.63, 41.008]], "species": ["Sb", "Sb", "Sb", "Sb", "Sb", "Cu", "Cu", "Cu", "Cu", "Cu", "Cu", "Cu", "Cu", "Cu", "Cu", "Cu", "Si", "Si", "Si", "Si", "Si", "Si", "Si", "Si", "Si", "C", "C", "C", "C", "C", "C", "C", "C", "C", "Si", "Si", "Si", "Si", "Si", "Si", "Si", "Si", "Si", "C", "C", "C", "C", "C", "C", "C", "C", "C", "Si", "Si", "Si", "Si", "Si", "Si", "Si", "Si", "Si", "C", "C", "C", "C", "C", "C", "C", "C", "C", "Si", "Si", "Si", "Si", "Si", "Si", "Si", "Si", "Si", "C", "C", "C", "C", "C", "C", "C", "C", "C", "Si", "Si", "Si", "Si", "Si", "Si", "Si", "Si", "Si", "C", "C", "C", "C", "C", "C", "C", "C", "C", "Si", "Si", "Si", "Si", "Si", "Si", "Si", "Si", "Si", "C", "C", "C", "C", "C", "C", "C", "C", "C", "Si", "Si", "Si", "Si", "Si", "Si", "Si", "Si", "Si", "C", "C", "C", "C", "C", "C", "C", "C", "C", "Si", "Si", "Si", "Si", "Si", "Si", "Si", "Si", "Si", "C", "C", "C", "C", "C", "C", "C", "C", "C", "Si", "Si", "Si", "Si", "Si", "Si", "Si", "Si", "Si", "C", "C", "C", "C", "C", "C", "C", "C", "C", "Si", "Si", "Si", "Si", "Si", "Si", "Si", "Si", "Si", "Cu", "Cu", "Sb", "Sb", "Cu", "Cu", "Sb", "Sb", "Sb", "Cu", "Cu", "Cu", "Cu", "Cu", "Cu", "Cu", "Cu", "Cu", "Cu", "Cu", "Cu", "Cu", "Cu", "Cu", "Sb", "Sb", "Sb", "Sb", "Sb", "Sb", "Sb", "Sb", "Sb", "Sb", "Cu", "Cu", "Cu", "Cu", "Cu", "Cu", "Cu", "Cu", "Cu", "Cu", "Cu", "Cu", "Cu", "Cu", "Cu", "Cu", "Cu", "Cu", "Cu", "Cu", "Sb", "Sb", "Sb", "Sb", "Sb"], "cartesian_positions_angstrom": [[-0.736, 0.689, -15.668], [-3.637, 3.275, -15.593], [-6.248, 0.774, -15.524], [-11.56, 0.744, -15.55], [-9.035, 3.265, -15.44], [-0.4, 3.464, -15.328], [-3.546, 0.66, -15.358], [-11.916, -1.994, -15.293], [-6.309, 3.327, -15.121], [-2.022, 2.05, -13.814], [-9.365, 1.323, -13.731], [-2.113, 4.571, -13.749], [-7.659, -0.582, -13.635], [-13.249, -0.61, -13.631], [-4.838, -0.603, -13.618], [-10.62, -0.801, -13.555], [-9.03, 3.291, -12.289], [-3.451, 3.258, -12.299], [-6.232, 3.354, -12.278], [-13.762, 1.17, -12.268], [-1.022, 0.69, -12.265], [-4.792, 1.217, -12.238], [-7.507, 1.232, -12.224], [-12.212, -2.079, -12.215], [-11.116, 1.089, -12.217], [-3.111, 3.533, -10.439], [-1.489, 0.869, -10.425], [-9.215, 3.539, -10.408], [-6.168, 3.56, -10.386], [-0.008, 3.55, -10.383], [-4.632, 0.903, -10.375], [-7.687, 0.913, -10.366], [-10.801, 0.89, -10.361], [-12.279, -1.794, -10.349], [-3.061, 1.762, -9.801], [-1.559, 4.423, -9.794], [-4.631, -0.883, -9.783], [-7.693, -0.876, -9.773], [-10.751, -0.894, -9.771], [-13.822, -0.892, -9.761], [-9.239, 1.775, -9.75], [-6.156, 1.793, -9.707], [-12.322, 1.77, -9.695], [-3.065, 1.771, -7.903], [-1.552, 4.434, -7.898], [-4.617, -0.887, -7.891], [-7.694, -0.884, -7.881], [-10.76, -0.89, -7.877], [-13.84, -0.891, -7.876], [-9.237, 1.777, -7.867], [-6.154, 1.783, -7.845], [-12.314, 1.772, -7.835], [-3.08, -0.001, -7.25], [-1.538, 2.662, -7.247], [-4.604, 2.666, -7.243], [-9.229, 0.0, -7.232], [-0.015, -0.004, -7.234], [-6.154, -0.002, -7.234], [-7.698, 2.671, -7.229], [-10.769, 2.667, -7.224], [-12.303, -0.009, -7.227], [-12.307, -0.005, -5.341], [-9.231, 0.0, -5.343], [-10.77, 2.665, -5.338], [-6.154, -0.002, -5.345], [-7.694, 2.667, -5.341], [-3.079, 0.0, -5.354], [-4.609, 2.665, -5.35], [-0.008, -0.001, -5.345], [-1.539, 2.665, -5.353], [-0.003, 1.775, -4.717], [-10.768, -0.889, -4.713], [-12.31, 1.775, -4.718], [-7.692, -0.887, -4.715], [-9.231, 1.776, -4.715], [-4.614, 4.44, -4.719], [-6.152, 1.777, -4.72], [-1.543, 4.439, -4.719], [-3.074, 1.775, -4.72], [0.0, 1.776, -2.831], [-10.768, -0.888, -2.831], [-12.307, 1.776, -2.831], [-7.692, -0.888, -2.831], [-9.23, 1.776, -2.831], [-4.615, 4.441, -2.831], [-6.153, 1.776, -2.831], [-1.538, 4.441, -2.831], [-3.077, 1.776, -2.831], [-1.538, 0.888, -2.204], [-12.307, -1.776, -2.204], [0.0, 3.553, -2.204], [-9.23, -1.776, -2.204], [-10.768, 0.888, -2.204], [-6.153, 3.553, -2.204], [-7.692, 0.888, -2.204], [-3.077, 3.553, -2.204], [-4.615, 0.888, -2.204], [-1.538, 0.888, -0.317], [-12.307, -1.776, -0.317], [0.0, 3.553, -0.317], [-9.23, -1.776, -0.317], [-10.768, 0.888, -0.317], [-6.153, 3.553, -0.317], [-7.692, 0.888, -0.317], [-3.077, 3.553, -0.317], [-4.615, 0.888, -0.317], [-12.307, 0.0, 0.314], [-9.23, 0.0, 0.314], [-10.768, 2.664, 0.314], [-6.153, 0.0, 0.314], [-7.692, 2.664, 0.314], [-3.077, 0.0, 0.314], [-4.615, 2.664, 0.314], [0.0, 0.0, 0.314], [-1.538, 2.664, 0.314], [-12.307, 0.0, 2.206], [-9.23, 0.0, 2.206], [-10.768, 2.664, 2.206], [-6.153, 0.0, 2.206], [-7.692, 2.664, 2.206], [-3.077, 0.0, 2.206], [-4.615, 2.664, 2.206], [0.0, 0.0, 2.206], [-1.538, 2.664, 2.206], [-1.538, 0.888, 2.831], [-12.307, -1.776, 2.831], [0.0, 3.553, 2.831], [-9.23, -1.776, 2.831], [-10.768, 0.888, 2.831], [-6.153, 3.553, 2.831], [-7.692, 0.888, 2.831], [-3.077, 3.553, 2.831], [-4.615, 0.888, 2.831], [-1.537, 0.889, 4.726], [-12.307, -1.778, 4.732], [0.002, 3.551, 4.727], [-9.231, -1.776, 4.726], [-10.77, 0.887, 4.727], [-6.152, 3.555, 4.721], [-7.694, 0.89, 4.722], [-3.075, 3.554, 4.721], [-4.616, 0.89, 4.721], [-0.0, 1.776, 5.351], [-10.768, -0.888, 5.35], [-12.307, 1.773, 5.35], [-7.691, -0.887, 5.34], [-9.231, 1.776, 5.345], [-4.612, 4.443, 5.341], [-6.156, 1.779, 5.339], [-1.537, 4.441, 5.343], [-3.077, 1.777, 5.341], [-9.232, 1.778, 7.238], [-7.689, -0.885, 7.233], [-1.536, 4.442, 7.237], [-3.08, 1.779, 7.233], [-4.609, 4.446, 7.237], [-6.16, 1.782, 7.235], [-0.003, 1.778, 7.26], [-12.307, 1.771, 7.259], [-10.766, -0.887, 7.259], [-6.152, 0.002, 7.843], [-4.617, 2.666, 7.844], [-10.762, 2.66, 7.865], [-0.006, 5.324, 7.865], [-3.066, 0.008, 7.862], [-1.554, 2.671, 7.87], [-12.307, -0.006, 7.876], [-7.703, 2.672, 7.863], [-9.215, 0.007, 7.87], [-6.134, 0.007, 9.753], [-4.637, 2.671, 9.754], [-1.576, 2.669, 9.765], [-9.195, 0.004, 9.765], [-3.05, 0.007, 9.761], [-7.721, 2.671, 9.762], [-10.769, 2.656, 9.776], [-0.002, 5.32, 9.776], [-12.309, -0.013, 9.841], [-4.589, 4.45, 10.314], [-6.181, 1.786, 10.315], [-10.718, -0.898, 10.355], [-0.053, 1.767, 10.358], [-12.307, 1.789, 10.372], [-3.12, 1.769, 10.459], [-7.65, -0.895, 10.459], [-1.534, 4.43, 10.48], [-9.236, 1.764, 10.48], [-7.2, -0.954, 12.8], [-3.572, 1.711, 12.802], [-9.876, -0.979, 12.873], [-0.892, 1.69, 12.874], [-9.461, 1.695, 12.854], [-1.304, 4.362, 12.854], [-4.062, 4.371, 12.901], [-6.703, 1.706, 12.902], [-12.305, 1.76, 13.019], [-5.387, 3.051, 14.707], [-5.379, 0.388, 14.708], [-2.56, 0.376, 14.733], [-8.222, 0.38, 14.734], [-8.21, 3.038, 14.735], [-2.55, 3.043, 14.734], [-10.927, 0.405, 14.801], [-13.685, 0.405, 14.8], [-13.687, -2.284, 14.825], [-10.924, 3.042, 14.827], [-1.216, 1.718, 16.493], [-12.305, 1.722, 16.518], [-6.745, 1.713, 16.432], [-4.022, 4.377, 16.433], [-9.554, -0.948, 16.495], [-3.975, 1.716, 16.619], [-1.261, 4.382, 16.693], [-9.507, 1.715, 16.7], [-6.793, -0.949, 16.614], [-12.306, -0.935, 16.708], [-1.249, 1.723, 19.17], [-12.296, 1.727, 19.177], [-6.751, 1.717, 19.13], [-4.025, 4.382, 19.131], [-9.504, -0.948, 19.173], [-4.014, 1.716, 19.357], [-1.255, 4.388, 19.386], [-9.503, 1.715, 19.404], [-6.759, -0.947, 19.355], [-12.288, -0.937, 19.381], [-2.666, 0.388, 21.069], [-13.698, 0.386, 21.051], [-8.093, 0.382, 21.091], [-5.404, 3.047, 21.078], [-10.894, 3.063, 21.067], [-2.665, 3.051, 21.065], [-13.701, -2.26, 21.05], [-8.092, 3.046, 21.086], [-5.405, 0.386, 21.083], [-10.894, 0.381, 21.072], [-1.217, 1.725, 22.782], [-12.327, 1.74, 22.725], [-6.771, 1.731, 22.906], [-4.029, 4.37, 22.838], [-9.485, -0.967, 22.807], [-4.012, 1.72, 22.996], [-1.254, 4.384, 22.931], [-9.536, 1.712, 22.964], [-6.745, -0.94, 23.043], [-12.284, -0.932, 22.971]]}, "structure_relaxed_in_r2scan": {"lattice_angstrom": [[0.0, 5.329, 0.0], [-13.845, -2.664, 0.0], [2.281, -1.622, 41.052]], "species": ["Sb", "Sb", "Sb", "Sb", "Sb", "Cu", "Cu", "Cu", "Cu", "Cu", "Cu", "Cu", "Cu", "Cu", "Cu", "Cu", "Si", "Si", "Si", "Si", "Si", "Si", "Si", "Si", "Si", "C", "C", "C", "C", "C", "C", "C", "C", "C", "Si", "Si", "Si", "Si", "Si", "Si", "Si", "Si", "Si", "C", "C", "C", "C", "C", "C", "C", "C", "C", "Si", "Si", "Si", "Si", "Si", "Si", "Si", "Si", "Si", "C", "C", "C", "C", "C", "C", "C", "C", "C", "Si", "Si", "Si", "Si", "Si", "Si", "Si", "Si", "Si", "C", "C", "C", "C", "C", "C", "C", "C", "C", "Si", "Si", "Si", "Si", "Si", "Si", "Si", "Si", "Si", "C", "C", "C", "C", "C", "C", "C", "C", "C", "Si", "Si", "Si", "Si", "Si", "Si", "Si", "Si", "Si", "C", "C", "C", "C", "C", "C", "C", "C", "C", "Si", "Si", "Si", "Si", "Si", "Si", "Si", "Si", "Si", "C", "C", "C", "C", "C", "C", "C", "C", "C", "Si", "Si", "Si", "Si", "Si", "Si", "Si", "Si", "Si", "C", "C", "C", "C", "C", "C", "C", "C", "C", "Si", "Si", "Si", "Si", "Si", "Si", "Si", "Si", "Si", "C", "C", "C", "C", "C", "C", "C", "C", "C", "Si", "Si", "Si", "Si", "Si", "Si", "Si", "Si", "Si", "Cu", "Cu", "Sb", "Sb", "Cu", "Cu", "Sb", "Sb", "Sb", "Cu", "Cu", "Cu", "Cu", "Cu", "Cu", "Cu", "Cu", "Cu", "Cu", "Cu", "Cu", "Cu", "Cu", "Cu", "Sb", "Sb", "Sb", "Sb", "Sb", "Sb", "Sb", "Sb", "Sb", "Sb", "Cu", "Cu", "Cu", "Cu", "Cu", "Cu", "Cu", "Cu", "Cu", "Cu", "Cu", "Cu", "Cu", "Cu", "Cu", "Cu", "Cu", "Cu", "Cu", "Cu", "Sb", "Sb", "Sb", "Sb", "Sb"], "cartesian_positions_angstrom": [[-0.731, 0.649, -15.655], [-3.607, 3.294, -15.609], [-6.287, 0.764, -15.52], [-11.733, 0.74, -15.549], [-9.05, 3.249, -15.431], [-0.576, 3.402, -15.368], [-3.59, 0.666, -15.416], [-11.89, -1.991, -15.287], [-6.308, 3.312, -15.091], [-2.097, 1.992, -13.8], [-9.378, 1.345, -13.686], [-2.158, 4.598, -13.747], [-7.667, -0.56, -13.638], [-13.313, -0.596, -13.622], [-4.829, -0.597, -13.61], [-10.646, -0.767, -13.553], [-9.034, 3.32, -12.305], [-3.426, 3.278, -12.283], [-6.234, 3.332, -12.295], [-13.753, 1.171, -12.247], [-1.021, 0.678, -12.254], [-4.722, 1.214, -12.245], [-7.513, 1.237, -12.228], [-12.222, -2.065, -12.229], [-11.112, 1.091, -12.205], [-3.096, 3.54, -10.418], [-1.476, 0.873, -10.41], [-9.209, 3.545, -10.41], [-6.156, 3.556, -10.389], [0.003, 3.554, -10.363], [-4.612, 0.904, -10.372], [-7.674, 0.913, -10.366], [-10.794, 0.896, -10.352], [-12.278, -1.792, -10.349], [-3.048, 1.767, -9.792], [-1.545, 4.428, -9.781], [-4.623, -0.881, -9.788], [-7.681, -0.877, -9.787], [-10.748, -0.892, -9.781], [-13.812, -0.888, -9.754], [-9.23, 1.782, -9.758], [-6.143, 1.794, -9.716], [-12.312, 1.776, -9.689], [-3.058, 1.77, -7.889], [-1.546, 4.435, -7.882], [-4.614, -0.887, -7.886], [-7.688, -0.882, -7.884], [-10.754, -0.89, -7.877], [-13.833, -0.888, -7.865], [-9.229, 1.778, -7.867], [-6.146, 1.782, -7.847], [-12.309, 1.774, -7.827], [-3.077, -0.002, -7.249], [-1.532, 2.662, -7.244], [-4.599, 2.667, -7.247], [-9.224, 0.001, -7.242], [-0.009, -0.001, -7.233], [-6.149, -0.002, -7.242], [-7.69, 2.672, -7.238], [-10.762, 2.668, -7.23], [-12.296, -0.008, -7.229], [-12.302, -0.005, -5.338], [-9.226, 0.001, -5.345], [-10.765, 2.666, -5.338], [-6.151, -0.002, -5.346], [-7.69, 2.667, -5.344], [-3.076, 0.0, -5.35], [-4.607, 2.665, -5.349], [-0.004, -0.002, -5.34], [-1.534, 2.664, -5.346], [0.001, 1.775, -4.719], [-10.763, -0.888, -4.717], [-12.306, 1.775, -4.72], [-7.69, -0.888, -4.719], [-9.227, 1.777, -4.719], [-4.612, 4.441, -4.722], [-6.149, 1.777, -4.724], [-1.54, 4.439, -4.721], [-3.073, 1.776, -4.722], [0.0, 1.776, -2.831], [-10.768, -0.888, -2.831], [-12.307, 1.776, -2.831], [-7.692, -0.888, -2.831], [-9.23, 1.776, -2.831], [-4.615, 4.441, -2.831], [-6.153, 1.776, -2.831], [-1.538, 4.441, -2.831], [-3.077, 1.776, -2.831], [-1.538, 0.888, -2.204], [-12.307, -1.776, -2.204], [0.0, 3.553, -2.204], [-9.23, -1.776, -2.204], [-10.768, 0.888, -2.204], [-6.153, 3.553, -2.204], [-7.692, 0.888, -2.204], [-3.077, 3.553, -2.204], [-4.615, 0.888, -2.204], [-1.538, 0.888, -0.317], [-12.307, -1.776, -0.317], [0.0, 3.553, -0.317], [-9.23, -1.776, -0.317], [-10.768, 0.888, -0.317], [-6.153, 3.553, -0.317], [-7.692, 0.888, -0.317], [-3.077, 3.553, -0.317], [-4.615, 0.888, -0.317], [-12.307, 0.0, 0.314], [-9.23, 0.0, 0.314], [-10.768, 2.664, 0.314], [-6.153, 0.0, 0.314], [-7.692, 2.664, 0.314], [-3.077, 0.0, 0.314], [-4.615, 2.664, 0.314], [0.0, 0.0, 0.314], [-1.538, 2.664, 0.314], [-12.307, 0.0, 2.206], [-9.23, 0.0, 2.206], [-10.768, 2.664, 2.206], [-6.153, 0.0, 2.206], [-7.692, 2.664, 2.206], [-3.077, 0.0, 2.206], [-4.615, 2.664, 2.206], [0.0, 0.0, 2.206], [-1.538, 2.664, 2.206], [-1.538, 0.888, 2.831], [-12.307, -1.776, 2.831], [0.0, 3.553, 2.831], [-9.23, -1.776, 2.831], [-10.768, 0.888, 2.831], [-6.153, 3.553, 2.831], [-7.692, 0.888, 2.831], [-3.077, 3.553, 2.831], [-4.615, 0.888, 2.831], [-1.537, 0.889, 4.718], [-12.307, -1.778, 4.724], [0.001, 3.552, 4.719], [-9.232, -1.776, 4.718], [-10.77, 0.887, 4.719], [-6.153, 3.555, 4.712], [-7.694, 0.889, 4.713], [-3.075, 3.554, 4.713], [-4.616, 0.891, 4.712], [-0.0, 1.777, 5.352], [-10.769, -0.888, 5.353], [-12.307, 1.773, 5.352], [-7.692, -0.887, 5.342], [-9.231, 1.776, 5.344], [-4.613, 4.444, 5.338], [-6.156, 1.779, 5.339], [-1.538, 4.441, 5.345], [-3.078, 1.778, 5.342], [-9.234, 1.776, 7.227], [-7.689, -0.886, 7.224], [-1.536, 4.44, 7.227], [-3.081, 1.778, 7.223], [-4.608, 4.446, 7.219], [-6.162, 1.781, 7.22], [-0.005, 1.777, 7.248], [-12.308, 1.771, 7.247], [-10.765, -0.888, 7.249], [-6.15, 0.002, 7.844], [-4.621, 2.667, 7.843], [-10.762, 2.658, 7.87], [-0.008, 5.323, 7.87], [-3.066, 0.005, 7.866], [-1.558, 2.67, 7.878], [-12.308, -0.006, 7.876], [-7.705, 2.669, 7.867], [-9.213, 0.005, 7.878], [-6.136, 0.007, 9.739], [-4.637, 2.672, 9.737], [-1.576, 2.664, 9.763], [-9.197, -0.001, 9.763], [-3.055, -0.0, 9.75], [-7.717, 2.664, 9.752], [-10.765, 2.656, 9.769], [-0.007, 5.322, 9.77], [-12.308, -0.006, 9.828], [-4.595, 4.448, 10.3], [-6.177, 1.784, 10.301], [-10.722, -0.898, 10.352], [-0.051, 1.768, 10.352], [-12.309, 1.798, 10.353], [-3.129, 1.762, 10.463], [-7.646, -0.903, 10.463], [-1.538, 4.426, 10.493], [-9.235, 1.761, 10.494], [-7.263, -0.928, 12.793], [-3.501, 1.729, 12.793], [-9.897, -0.957, 12.863], [-0.868, 1.714, 12.864], [-9.408, 1.712, 12.868], [-1.357, 4.384, 12.866], [-4.055, 4.383, 12.866], [-6.706, 1.728, 12.869], [-12.306, 1.754, 12.995], [-5.348, 3.03, 14.666], [-5.409, 0.366, 14.66], [-2.602, 0.38, 14.76], [-8.195, 0.378, 14.768], [-8.173, 3.043, 14.754], [-2.574, 3.039, 14.766], [-10.918, 0.411, 14.794], [-13.686, 0.41, 14.79], [-13.71, -2.302, 14.794], [-10.902, 3.029, 14.798], [-1.2, 1.712, 16.503], [-12.306, 1.725, 16.507], [-6.7, 1.71, 16.435], [-4.063, 4.38, 16.434], [-9.568, -0.948, 16.511], [-3.97, 1.714, 16.64], [-1.269, 4.378, 16.671], [-9.491, 1.72, 16.684], [-6.798, -0.958, 16.623], [-12.306, -0.941, 16.673], [-1.262, 1.711, 19.175], [-12.289, 1.717, 19.181], [-6.743, 1.713, 19.152], [-4.029, 4.381, 19.141], [-9.499, -0.946, 19.188], [-4.009, 1.711, 19.406], [-1.259, 4.374, 19.379], [-9.498, 1.716, 19.411], [-6.765, -0.952, 19.39], [-12.287, -0.944, 19.372], [-2.658, 0.38, 21.094], [-13.693, 0.382, 21.052], [-8.098, 0.38, 21.114], [-5.399, 3.048, 21.111], [-10.89, 3.057, 21.081], [-2.66, 3.05, 21.098], [-13.704, -2.268, 21.054], [-8.098, 3.046, 21.122], [-5.408, 0.376, 21.112], [-10.887, 0.379, 21.09], [-1.22, 1.723, 22.788], [-12.313, 1.726, 22.746], [-6.77, 1.722, 22.93], [-4.023, 4.372, 22.867], [-9.502, -0.96, 22.835], [-4.024, 1.717, 23.058], [-1.25, 4.38, 22.966], [-9.513, 1.715, 23.024], [-6.749, -0.94, 23.096], [-12.293, -0.945, 22.986]]}}], "notes_on_the_results": {"notes": ["the search could add or remove atoms at the chemical potentials given, as if from a reservoir, and the interface energy includes what that gained; had the two crystals been their only source, with pure elements left over, the same cells would give 1.94 J/m², or less if those elements reacted in turn"]}, "run_times": ["structure search with the learned potential PET-MAD, 3 runs (100 to 246 atoms): 483 to 1,055 s each on 16 vCPUs (Intel Xeon).", "r²SCAN relaxation in our DFT code, 3 runs (100 to 246 atoms): 95 to 704 s each on 16 vCPUs (Intel Xeon).", "r²SCAN single point in our DFT code (169 atoms): 1,512 s on 16 vCPUs (Intel Xeon).", "r²SCAN single point in our DFT code, 2 runs (100 to 246 atoms): 158 to 516 s each on 16 vCPUs (Intel Xeon)."]}